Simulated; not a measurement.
{"formula": "CaMgAsBr", "space_group": "R-3m", "property": "band gap", "method": {"name": "HSE06, without phonons or spin–orbit coupling, but for the values that name the coupling", "program": "dft", "known_error": "In our tests on 150 semiconductors to which it gave 1 to 4 eV, HSE06 missed the measured gap by 0.3 eV on average, and was up to about 1 eV too narrow in ionic ones."}, "notes": ["In our tests on 16 gaps under 4 eV, HSE06 with the coupling was 0.2 eV narrower than measured on average, and it can be 1 eV narrower in an ionic crystal.", "Coordinates of k are in the reciprocal axes of the conventional cell."], "structure": {"cell": {"a": 4.313, "c": 39.591}, "sites": [["Ca", "6c", 0, 0, 0.0902], ["Mg", "6c", 0, 0, 0.3094], ["As", "6c", 0, 0, 0.3782], ["Br", "6c", 0, 0, 0.2053]], "relaxed_in": "r²SCAN+rVV10", "starting_structure": "a calculated one from the Alexandria database"}, "values": {"band_gap_eV": 2.6, "gap_type": "indirect", "valence_top_at": "Γ", "conduction_bottom_at": "zone-boundary point k = (0, 0.5, 1)", "least_direct_gap_eV": 3.28, "least_direct_gap_at": "Γ", "band_gap_with_spin_orbit_eV": 2.52}, "ground_state": {"method": "r²SCAN+rVV10", "program": "dft", "energy_above_hull_meV_per_atom": 5, "band_gap_eV": 2.29, "magnetic_order": "none"}, "notes_on_the_results": {"notes": ["The gap with spin–orbit coupling is HSE06's, less the 0.08 eV that the coupling takes from the gap in r²SCAN on this structure."]}, "run_times": {"this_property": ["HSE06 single point with band energies (8 atoms, 64 k-points, bands at 2 k-points): 29 s on 16 vCPUs (Intel Xeon).", "r²SCAN single point, 2 runs (8 atoms): 4 s (64 k-points) and 6 s (196 k-points) on 4 vCPUs (Intel Xeon).", "r²SCAN single point with band energies, 2 runs (8 atoms, 64 k-points): 13 s (bands at 48 k-points) and 14 s (bands at 20 k-points) on 4 vCPUs (Intel Xeon).", "r²SCAN+SOC single point with band energies (8 atoms, 64 k-points, with a search for the band edges over many further k-points): 17 s on 16 vCPUs (Intel Xeon).", "Together these used 15 vCPU-minutes.", "Of these, the runs added for a study of the band edges with spin–orbit coupling (methods run: r²SCAN, r²SCAN+SOC) used 7.0 vCPU-minutes.", "A calculation may also rest on runs that weren't added for it."]}}